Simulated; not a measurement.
{"formula": "Ba2CoMoO6", "space_group": "Fm-3m", "property": "effective masses", "method": {"name": "r²SCAN+U without spin–orbit coupling or phonons, as the bare bands' conductivity masses, averaged over each edge's carriers at 300 K", "program": "The DFT code and BoltzTraP2 26.3.1"}, "notes": ["The distance to the next band is the least at one k-point, among the states within 0.1 eV of the edge.", "The masses are averaged over magnetic domains.", "The moments are held in their order, which a real crystal may have lost at 300 K. Another order, even of nearly the same energy, can halve or double a heavy mass.", "These masses can depend strongly on the U, and with the same U two codes differed by a quarter in one of our tests. Real carriers in such a crystal may hop as small polarons, which are left out.", "The remaining notes are on the crystal's structure and ground state.", "In our tests on oxides, the gap in r²SCAN with a U missed measured ones by 0.5 eV on average, and was about as often too wide as too narrow.", "r²SCAN+U can choose the wrong magnetic order, or give one to a crystal that really has none."], "caution": "Some of these results are doubtful; see the notes after them.", "structure": {"cell": {"a": 8.104}, "sites": [["Ba", "8c", 0.25, 0.25, 0.25], ["Co", "4a", 0, 0, 0], ["Mo", "4b", 0.5, 0.5, 0.5], ["O", "24e", 0.2623, 0, 0]], "relaxed_in": "r²SCAN+U (U = 2.3 eV on Co and 2.7 eV on Mo)", "starting_structure": "a measured one from the Crystallography Open Database"}, "values": {"electron_mass_mₑ": 3.1, "electron_density_of_states_mass_mₑ": 6.3, "effective_density_of_conduction_states_at_300_K_per_cm3": 4e+20, "distance_to_the_next_conduction_band_of_its_spin_eV": 0.18, "hole_mass_mₑ": 5.2, "hole_density_of_states_mass_mₑ": 9.0, "effective_density_of_valence_states_at_300_K_per_cm3": 6.8e+20, "distance_to_the_next_valence_band_of_its_spin_eV": 0.01}, "ground_state": {"method": "r²SCAN+U", "program": "dft", "energy_above_hull_meV_per_atom": 0, "magnetic_order": "antiferromagnetic"}, "notes_on_the_results": {"notes": ["HSE06 puts a band edge in another valley, so the masses may differ from these.", "The magnetic cell is twice as large as the crystal's primitive cell. That folds the bands, so the next band can be the same one, brought from another wavevector."], "on_the_method": {"known_error": "We have no test on magnets or on bands as narrow as its electrons' and holes', whose masses depend strongly on the functional and the U, and whose real carriers often hop as small polarons."}}, "run_times": {"this_property": ["r²SCAN+U single point with band energies, 5 runs (20 atoms, 200 k-points, spin-polarised): from 43 s (bands at 60 k-points) to 79 s (bands at 174 k-points) on 16 vCPUs, summing to 5.3 min.", "BoltzTraP2, band interpolation and Boltzmann transport (20 atoms, 16 bands, 486 irreducible k-points): 9 s on 4 vCPUs (AMD EPYC).", "Together these used 85 vCPU-minutes."]}}